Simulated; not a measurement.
{"material": "amorphous In₆₇Ga₃₃ oxide", "nominal_atomic_percent": {"Ga": 13.2, "In": 26.8, "O": 60.0}, "how_its_cells_were_made": "The learned potential PET-MAD-S 1.6 cooled 6 melts of about 100 atoms (starting temperature 3300 to 3800 K) at 72 to 250 K/ps, with its pressure corrected to DFT's, to 45% of their starting temperature, and then to 300 K in a few ps. VASP, in r²SCAN+rVV10 without spin, then relaxed each glass's atoms and volume at 0 K. Springs kept the hot anions from pairing. So fast a quench leaves more disorder than a real glass has, and the composition may really crystallise or unmix.", "cell": "Number 3 of 6. One cell's values scatter about the glass's.", "atoms_in_the_cell": {"Ga": 13, "In": 27, "O": 60}, "structure": {"method": "A learned potential's quench, last relaxed in r²SCAN+rVV10 by our DFT code.", "cubic_cell_side_angstrom": 10.926, "positions_angstrom": {"Ga": [[1.35, 2.55, 10.41], [0.61, 2.55, 7.0], [0.13, 0.1, 8.77], [0.31, 4.15, 4.85], [0.49, 5.26, 7.99], [2.22, 6.16, 5.72], [8.78, 0.74, 1.32], [7.38, 8.85, 0.49], [1.77, 8.99, 4.26], [10.24, 7.68, 5.15], [0.43, 2.49, 2.21], [4.75, 6.83, 0.11], [3.17, 1.51, 2.13]], "In": [[10.79, 0.42, 4.44], [5.7, 4.98, 4.99], [9.28, 3.36, 9.8], [2.61, 10.15, 7.08], [8.38, 5.89, 6.56], [8.17, 9.58, 6.39], [6.68, 3.66, 8.17], [5.3, 9.22, 8.64], [6.13, 2.9, 2.81], [7.67, 0.52, 9.03], [10.18, 8.28, 9.02], [10.26, 5.2, 1.5], [3.79, 9.22, 2.19], [6.25, 10.86, 3.69], [2.2, 9.96, 10.46], [7.55, 6.12, 10.15], [4.33, 3.93, 10.76], [3.26, 2.08, 4.95], [4.13, 1.79, 8.29], [7.54, 6.53, 2.89], [10.52, 8.76, 1.9], [1.74, 6.82, 10.62], [5.51, 0.6, 0.47], [5.19, 7.97, 5.39], [2.85, 4.87, 2.59], [4.35, 5.93, 7.93], [8.25, 2.21, 5.76]], "O": [[4.03, 8.58, 7.09], [10.19, 1.04, 2.45], [8.62, 4.7, 0.35], [1.63, 5.35, 4.18], [8.38, 8.0, 10.0], [3.43, 8.19, 0.33], [2.19, 2.97, 1.41], [3.85, 0.9, 6.5], [4.25, 3.7, 3.88], [1.31, 5.82, 1.41], [2.96, 2.8, 9.67], [1.14, 9.41, 8.53], [1.16, 0.97, 7.58], [3.6, 8.68, 4.15], [10.55, 3.89, 3.13], [9.43, 10.3, 8.51], [0.27, 3.45, 8.64], [0.86, 0.74, 10.36], [6.68, 10.34, 7.56], [7.18, 4.51, 3.33], [6.54, 7.22, 0.92], [1.82, 3.36, 5.9], [4.42, 5.42, 1.37], [10.84, 3.22, 0.43], [9.35, 7.02, 1.91], [4.24, 0.8, 3.48], [3.69, 10.6, 9.04], [1.63, 1.63, 3.46], [5.49, 7.27, 9.34], [3.39, 0.08, 0.94], [8.9, 6.58, 4.62], [6.03, 4.67, 9.89], [10.54, 5.19, 6.34], [4.77, 2.43, 1.27], [9.0, 0.27, 5.49], [3.41, 5.78, 9.91], [6.61, 1.78, 4.57], [0.53, 8.61, 10.9], [6.51, 10.06, 10.29], [1.56, 10.48, 5.3], [1.15, 7.66, 5.43], [7.3, 4.06, 6.11], [2.13, 5.85, 7.52], [5.78, 9.77, 1.91], [8.43, 5.02, 8.52], [7.09, 1.18, 1.92], [4.72, 3.78, 7.5], [6.78, 9.27, 4.87], [10.37, 9.16, 4.01], [5.75, 6.75, 3.8], [9.43, 7.95, 6.89], [6.36, 6.55, 6.71], [0.05, 6.34, 9.39], [1.61, 9.22, 2.44], [8.75, 9.81, 1.31], [8.79, 1.44, 10.55], [5.86, 1.76, 9.5], [8.3, 2.26, 7.98], [10.35, 2.52, 5.52], [4.03, 6.09, 5.78]]}}, "density": {"method": "The volume that VASP's r²SCAN+rVV10 gave after the learned potential's quench.", "known_error": "It was 4% from the measured density (root mean square) in 45 oxide glasses and dense films.", "g_per_cm3": 6.32}, "thermal_conductivity": {"method": "Calculated by the harmonic theory of Allen and Feldman, in r²SCAN+rVV10 without spin, by our plane-wave PAW DFT code. That relaxed the cell's atoms again at its volume, to 0.003 eV/Å, and found its force constants by perturbation theory, at 500 eV and Γ. They were interpolated to 4×4×4 wavevectors, with the long-ranged forces of the Born charges. A mode's diffusivity sums its couplings to the others by the heat flux, and we gave that sum's delta function a Gaussian's standard deviation of 1 meV, which is four spacings of the lower half of the modes. The modes have Bose–Einstein statistics, and the structure is frozen at every temperature. Anharmonicity, the long free paths of sound waves, any electrons' heat and a film's interfaces are left out.", "known_error": "It usually reads low, and it failed its check on films. For about 55 bulk oxide glasses at room temperature, it gave a median 0.8 of the measured value, and 0.65 to 1.1 for eight in ten. About a quarter of those were measured as diffusivities, which we multiplied by our own heat capacities. For 19 oxide and nitride films the median was 0.8 too, but that range was 0.5 to 1.6, and it predicted the changes between one laboratory's films no better than assuming none. In–Zn and In–Ga–Zn oxides read 0.45 to 0.75, and no oxide of Hf or Zr could be checked. Other temperatures are nearly unchecked, and the cold values can be much lower still, as Si₃N₄'s was at 100 K.", "at_300_k_w_per_m_k": 0.747, "along_x_y_and_z_at_300_k_w_per_m_k": [0.766, 0.735, 0.741], "by_temperature_w_per_m_k": {"100 K": 0.434, "150 K": 0.561, "200 K": 0.648, "250 K": 0.707, "300 K": 0.747, "400 K": 0.797, "500 K": 0.823, "600 K": 0.839}}, "dielectric_response": {"method": "Perturbation theory in r²SCAN+rVV10 by our DFT code, on a shifted 2×2×2 mesh, with the ions' part from the harmonic modes at Γ. One soft mode can dominate that part in a cell.", "known_error": "These weren't themselves checked against measurements. In 356 oxide cells both constants were a median 2% above those of a method in VASP, whose static constant erred by about 25% against measured oxides. That one was 1.6 to 1.8 times too high for five of nine films with much La or Zr, and only 0.4 to 0.6 of the four highest measured constants, those of Nb₂O₅, SrTa₂O₆, LaLuO₃ and a bismuth borate.", "electronic_dielectric_constant": 4.21, "static_dielectric_constant": 15.0, "mean_born_charges_e": {"Ga": 2.92, "In": 3.25, "O": -2.09}}, "notes_on_the_results": {"remarks": ["1 of the 6 melts showed Bragg peaks at first, and ended amorphous only when cooled again, faster."]}, "run_times": ["r²SCAN+rVV10 relaxation, perturbation theory with a field and Allen–Feldman sums in our DFT code (100 atoms): 676 s on 16 vCPUs (AMD EPYC)."]}